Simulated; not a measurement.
{"formula": "SiO2", "space_group": "C222_1", "property": "spin–orbit splittings at the band edges", "method": {"name": "r²SCAN with spin–orbit coupling", "program": "dft", "known_error": "In our tests on 11 semiconductors with no atom heavier than tellurium, r²SCAN's split-off energies were typically 5% under the measured ones (in Carrier and Wei, arXiv:cond-mat/0403409), while its gaps are usually too narrow, and its spin splittings have had only one test against measurement (Sakano et al., arXiv:1205.3005)."}, "notes": ["The bands, and so the gap, were made self-consistent with spin–orbit coupling, with no atom moved.", "Coordinates of k are in the reciprocal axes of the conventional cell.", "The remaining notes are on the crystal's structure and ground state.", "The gap in r²SCAN is typically 20 to 30% too narrow, by our tests."], "caution": "The crystal's structure or ground state is in some doubt; see the notes after the results.", "structure": {"cell": {"a": 4.931, "b": 8.818, "c": 8.207}, "sites": [["Si", "8c", 0.0909, 0.1638, 0.0629], ["O", "4a", 0.1917, 0, 0], ["O", "4b", 0, 0.1541, 0.25], ["O", "8c", 0.1607, 0.2181, 0.5487]], "relaxed_in": "r²SCAN", "starting_structure": "a calculated one from the Materials Project"}, "values": {"r²SCAN_gap_without_the_coupling_eV": 6.33, "r²SCAN_gap_with_the_coupling_eV": 6.33, "valence_top_at": "near k = (0, 0.96, 0)", "conduction_bottom_at": "Γ", "valence_spin_splitting_meV": 0, "valence_spin_splitting_coefficient_α_eV_Å": "under 0.05", "conduction_spin_splitting_meV": 0, "conduction_spin_splitting_coefficient_α_eV_Å": "under 0.05"}, "measured": ["Measured on SiO2 (phase not stated): band gap 9.0 eV (indirect).", "Measured on SiO2 (α-quartz, P3121): band gap 8.9 eV."], "ground_state": {"method": "r²SCAN", "program": "dft", "energy_above_hull_meV_per_atom": 9, "magnetic_order": "none"}, "notes_on_the_results": {"notes": ["Without the coupling, neither edge is a threefold level that lies clear of the other bands, so no split-off energy is given.", "Spins at the valence edge: the band's two branches lie within 1 meV of each other. Near the zone-boundary point k = (0, 1, 0) they have no splitting that is linear in k, or one with a coefficient under 0.05 eV Å.", "Spins at the conduction edge: the band's two branches lie within 1 meV of each other. Near Γ they have no splitting that is linear in k, or one with a coefficient under 0.05 eV Å.", "The remaining notes are on the crystal's structure and ground state.", "The crystal's relaxation moved far from the starting structure.", "The crystal lies 9 meV per atom above another structure of this formula, a measured one (COD 9005017) in space group P3_221."]}, "run_times": {"this_property": ["r²SCAN+SOC single point with band energies (12 atoms, 48 k-points, with a search for the band edges): 65 s on 16 vCPUs (AMD EPYC)."]}}